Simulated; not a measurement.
{"formula": "CrNiPt6", "space_group": "P4/mmm", "property": "plasma frequency and Fermi velocity", "method": {"name": "r²SCAN", "program": "The DFT code and BoltzTraP2 26.3.1", "known_error": "In our tests on 28 metals, its plasma frequencies missed the measured ones by 13% in the median and were mostly too high, most of all in the magnets Fe and FeSn, at 1.7 and 2.6 times the measured."}, "notes": ["BoltzTraP2 interpolated the bands from 3888 irreducible k-points. The sums over the Fermi surface are at 300 K, without spin–orbit coupling. The plasma frequency is Drude's, unscreened. All electrons are taken to have one mean free path λ, which isn't calculated. Correlations that make electrons heavier are left out.", "These are the figures of the magnetic order that is given, and can change much with that order.", "The remaining notes are on the crystal's structure and ground state.", "r²SCAN puts the magnetic metals Cr, Fe and Co too low in energy beside many of their compounds, so one that has been made can seem unstable, most of all where that element is among its competing phases.", "r²SCAN can give a metal moments that are too large, or that the real one lacks, and can choose the wrong order."], "structure": {"cell": {"a": 3.876, "c": 7.745}, "sites": [["Cr", "1a", 0, 0, 0], ["Ni", "1b", 0, 0, 0.5], ["Pt", "1c", 0.5, 0.5, 0], ["Pt", "1d", 0.5, 0.5, 0.5], ["Pt", "4i", 0, 0.5, 0.2521]], "relaxed_in": "r²SCAN", "starting_structure": "a calculated one from the Alexandria database"}, "values": {"plasma_frequency_eV": 5.64, "rms_fermi_velocity_1e5_m_per_s": 3.62, "resistivity_times_mean_free_path_1e-16_ohm_m2": 6.05, "lowest_plasma_frequency_eV": 5.56, "highest_plasma_frequency_eV": 5.68, "resistivity_times_mean_free_path_along_best_axis_1e-16_ohm_m2": 6.0, "resistivity_times_mean_free_path_along_worst_axis_1e-16_ohm_m2": 6.15}, "ground_state": {"method": "r²SCAN", "program": "dft", "energy_above_hull_meV_per_atom": 2, "magnetic_order": "antiferromagnetic"}, "notes_on_the_results": {"notes": ["The plasma frequency is 5.68 eV in the ab plane and 5.56 along c, with a root mean square of 5.64. On their own k-mesh, these sums have 1.35 states per eV and atom at the Fermi level.", "The resistivity times λ is 6.00 × 10⁻¹⁶ Ω m² in the ab plane and 6.15 along c, with a harmonic mean of 6.05."]}, "run_times": {"this_property": ["r²SCAN single point with band energies, 33 runs (16 atoms, 392 k-points, spin-polarised): from 35 s (bands at 42 k-points) to 88 s (bands at 299 k-points) on 16 vCPUs (AMD EPYC), summing to 33 min.", "BoltzTraP2, band interpolation and Boltzmann transport, 5 runs (16 atoms, 36 bands): from 8 s (42 irreducible k-points) to 24 s (1,443 irreducible k-points) on 4 vCPUs (AMD EPYC), summing to 63 s.", "BoltzTraP2, band interpolation and Boltzmann transport (16 atoms, 36 bands, 3,888 irreducible k-points): 1.7 min on 32 vCPUs (AMD EPYC).", "Together these used 9.8 vCPU-hours."]}}